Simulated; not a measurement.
{"formula": "K2ZnH4", "space_group": "Pnma", "property": "lattice thermal conductivity", "of": {"temperature_K": 300}, "method": {"name": "the phonons' Boltzmann equation with three-phonon, four-phonon and isotope scattering, and wave-like tunnelling between branches, on forces from r²SCAN", "program": "The DFT code, phono3py 4.13 and FourPhonon 1.3, with our own scripts for the force constants", "known_error": "In our tests near 300 K, some in PBEsol, crystals that were too anharmonic for this method or had imaginary modes came out at 0.3 to 4 times the measured value."}, "notes": ["The crystal is taken as perfectly ordered, and any mixing of its elements on one kind of site, as in a solid solution, would usually lower the conductivity, and greatly if their masses differ widely.", "An element's sites are numbered in the order in which the structure lists them.", "Wavevectors q are in the reciprocal axes of the conventional cell.", "The remaining notes are on the crystal's structure and ground state.", "The gap in r²SCAN is typically 20 to 30% too narrow, by our tests."], "caution": "Some of these results are doubtful; see the notes after them.", "values": {"conductivity_W_per_m_K": null}, "structure": {"cell": {"a": 7.74, "b": 5.769, "c": 10.156}, "sites": [["K", "4c", 0.0159, 0.25, 0.186], ["K", "4c", 0.3411, 0.25, 0.9064], ["Zn", "4c", 0.2621, 0.25, 0.5813], ["H", "4c", 0.194, 0.25, 0.4276], ["H", "4c", 0.4729, 0.25, 0.5906], ["H", "8d", 0.1842, 0.0181, 0.6534]], "relaxed_in": "r²SCAN", "starting_structure": "a calculated one from the Materials Project"}, "ground_state": {"method": "r²SCAN", "program": "dft", "energy_above_hull_meV_per_atom": 0, "magnetic_order": "none"}, "notes_on_the_results": {"notes": ["The conductivity isn't settled, since the calculation gives its phonons a mean width of 9.5% of their frequencies, which is too wide for the method, whose limit is 8%. That width may be the method's error, since the crystal has stiff bonds, with phonons up to 1593 cm⁻¹, and where such bonds swing, as in a molecular ion, this method can overstate four-phonon scattering. Without four-phonon scattering, whose calculated rates are unsure once they are so high, the mean width would be 4.1%. The fitted force constants give no imaginary phonon.", "The solution itself came to 1.33 W/(m K), as a mean over directions. That and the figures below may be far off, and count as no values. In our tests, crystals that were too anharmonic mostly came out at 0.4 to 0.9 times their measured conductivities, but CuI at 4 times. The force constants were fitted to the forces in 50 randomly displaced supercells, with Born charges found by perturbation theory with r²SCAN.", "By direction, the solution came to 1.33 W/(m K) along a, 1.45 along b and 1.21 along c.", "The heat capacity is 1.63 MJ/(m³ K). In displacements as large as classical thermal motion's, the cubic forces are 28% of the harmonic ones. The strongest bonds set that figure, which says little of a loosely held atom. Over all the modes, most of which carry little heat, the phonons' widths are on average 9.5% of their frequencies, and would be 4.1% without four-phonon scattering. Four-phonon collisions make 17% of the scattering of those that carry the heat.", "Half of the heat is carried by phonons below 48 cm⁻¹, and nine tenths below 103, in a spectrum that reaches 1593 and whose widest gap runs from 782 to 1467. Half is carried by free paths of over 8.9 nm, in modes that hold 1.3% of the heat capacity. Half is carried by phonons that are faster than 2.2 km/s, and half by those that live longer than 4.0 ps. These medians follow whichever modes still carry the heat, so more scattering can raise them.", "By frequency, in steps of 20 cm⁻¹ from zero, the shares of the heat are 3, 30, 30, 18, 7, 5 and 3%, with 3% above 140. By branch, counted from the lowest at each wavevector, the first 6 carry 18, 26, 20, 5, 8 and 3%, and the other 78 together 22%.", "These are the 8 modes with the largest shares of the heat on this mesh of 175 wavevectors, each with its number of equivalent wavevectors, its frequency, speed and lifetime, and their joint share: branch 3 at q = (1/5, 1/7, 1/5), ×8, 54 cm⁻¹, 3.5 km/s, 4.7 ps, 3.4%; branch 2 at q = (1/5, 0, 0), ×2, 22 cm⁻¹, 2.5 km/s, 22 ps, 2.9%; branch 3 at q = (1/5, 1/7, 0), ×4, 48 cm⁻¹, 3.8 km/s, 5.6 ps, 2.8%; branch 1 at q = (1/5, 0, 0), ×2, 22 cm⁻¹, 2.4 km/s, 21 ps, 2.7%; branch 3 at q = (1/5, 0, 1/5), ×4, 43 cm⁻¹, 3.7 km/s, 5.8 ps, 2.7%; branch 2 at q = (0, 1/7, 1/5), ×4, 26 cm⁻¹, 2.4 km/s, 13 ps, 2.6%; branch 2 at q = (0, 1/7, 0), ×2, 21 cm⁻¹, 2.5 km/s, 19 ps, 2.5%; branch 2 at q = (0, 0, 1/5), ×2, 16 cm⁻¹, 2.4 km/s, 25 ps, 2.2%. The modes nearest Γ also stand for the longer waves that the mesh misses, so their shares, and those of the lowest frequencies, depend on the mesh. The four-phonon rates are sampled at random, so the lifetime and share of a mode that is scattered mostly that way can be far off.", "It would be 24% higher without four-phonon scattering, 1% higher with one isotope of each element, and the same by relaxation times, which treat every collision as resisting the flow. Tunnelling between modes gives 25% of it, or 0.34 W/(m K), which is left out of the shares of the heat above. Our own correction for the longest sound waves, which phono3py's mesh samples poorly, gives 12% of the conductivity. In grains of 100 nm, whose walls scatter every phonon, it is 1.19 W/(m K), or 89% as much. That includes 0.34 W/(m K) of tunnelling, which was calculated again with the walls' scattering added to the modes' widths. Of the heat in those grains, tunnelling aside, half is carried below 54 cm⁻¹ and nine tenths below 107, and the lowest three branches carry 59%. With tunnelling, the conductivity within such a grain is 1.17 W/(m K) along a, 1.31 along b and 1.09 along c. Tunnelling isn't calculated again for the mean values without four-phonon scattering and with one isotope of each element, but is held at 0.34 W/(m K).", "By the fitted force constants, the lowest optical mode at Γ is 59 cm⁻¹, with 59% of its kinetic energy on K (37% on K2 and 22% on K1) and 37% on Zn; and the lowest mode of the waves that double the cell, at q = (0, 0, 1/2), is 38 cm⁻¹, moving the atoms mostly along a, with 53% of its kinetic energy on K (30% on K2 and 22% on K1) and 45% on Zn. Under 40 cm⁻¹ the fit can be off by tens of cm⁻¹, and can hide a weak instability. A mode can be low because its atoms are heavy, so these shares needn't show which atom is held most loosely.", "At 300 K its phonons are strongly damped. Heat then also shifts their frequencies, which is left out, and can change the value by a third or more. The widths and the four-phonon share may be too high, and the conductivity too low, since the crystal has stiff bonds, with phonons up to 1593 cm⁻¹, and where such bonds swing, as in a molecular ion, this method can overstate four-phonon scattering. Hydrogen's zero-point motion is large, and its effect on the force constants is left out. In our test, r²SCAN gave LiH 1.5 times its measured conductivity, and NaH 3 times a pressed pellet's.", "A separate calculation of its harmonic spectrum, by frozen waves, found no imaginary mode at its own wavevectors."]}, "run_times": {"this_property": ["Drawing of randomly displaced supercells: 3 s on 4 vCPUs (AMD EPYC).", "r²SCAN single point, 42 runs: from 16 s (112 atoms, 3 k-points) to 2.0 min (140 atoms, 6 k-points) on 4 vCPUs, summing to 39 min.", "r²SCAN single point (140 atoms, 9 k-points): 4 s on one H100 GPU.", "r²SCAN single point, 11 runs: from 8 s (84 atoms, 6 k-points) to 51 s (140 atoms, 9 k-points) on 16 vCPUs, summing to 4.1 min.", "r²SCAN DFPT permittivity and Born charges with their ground state (28 atoms, 24 k-points, further k-points of its own for the field's response): 45 s on 4 vCPUs (Intel Xeon 6975P-C).", "phono3py and FourPhonon, phonon Boltzmann transport with three-phonon scattering and randomly sampled four-phonon processes, after a fit of force constants to given forces (28 atoms, 175 three-phonon q-points): 8.2 min on 16 vCPUs (Intel Xeon).", "Together these used 5.9 vCPU-hours and 4 s of an H100."]}}